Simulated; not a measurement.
{"formula": "Ca2Ni4RhGe3", "space_group": "P-4m2", "property": "relaxed structure and formation energy", "method": {"name": "r²SCAN", "program": "dft", "known_error": "On magnetic metals in our tests, it missed measured formation enthalpies by 0.08 eV per atom and volumes by 2% on average. Its competing phases and elements may have used any of our builds. Put on one zero, their energies agreed within 0.13 meV per atom in nine of ten, but about one magnetic run in fifty ended in another state."}, "notes": ["A learned potential took the relaxation's first steps, and DFT finished it. No distortion of lower symmetry was looked for, except any that an order of spins or orbitals brings, so the crystal may be unstable against one.", "The hull is built from a list of measured and predicted phases of these elements, in the same method. Most of those were relaxed by a learned potential and then loosely by DFT, which in a few left the potential's cell as it was.", "In our tests the cohesive energies of 22 transition metals missed by 0.4 eV per atom on average, and a compound carries its elements' errors in proportion.", "The states at the Fermi level are averaged over about 0.1 eV.", "A label such as Ni1 counts that element's sites, in the structure's order.", "The formation energy is relative to fcc Ca, ferromagnetic fcc Ni, fcc Rh and diamond Ge.", "Our list of phases has no other structure of this formula, so none was compared."], "caution": "Some of these results are doubtful; see the notes after them.", "values": {"formation_energy_eV_per_atom": -0.458, "energy_above_hull_meV_per_atom": 89, "cohesive_energy_eV_per_atom": 4.44, "band_gap_eV": 0.0, "states_at_fermi_level_per_eV_per_atom": 0.8, "unenhanced_sommerfeld_coefficient_mJ_per_K2_per_mol_of_atoms": 1.89, "density_g_per_cm3": 6.62, "volume_Å3_per_atom": 15.95, "magnetic_order": "ferromagnetic", "kind_of_order_is_decided_in_this_method": false, "net_moment_μB_per_formula_unit": 0.61, "dimensions_of_bonding": 3, "is_polar": false, "nearest_neighbours_Å": {"Ni–Ge": 2.34, "Ni–Rh": 2.43, "Ca–Ni": 3.04}, "neighbours": {"Ca": "8 Ni (4 at 3.04 and 4 at 3.20 Å), 6 Ge (4 at 3.09 and 2 at 3.19 Å) and 2 Rh at 3.19 Å [1 more Ge at 3.75 Å]", "Ni1 and Ni2": "4 Ge at 2.36 Å, 4 Ni at 2.83 Å and 4 Ca at 3.20 Å", "Ni3": "3 Ge (1 at 2.34 and 2 at 2.43 Å), 2 Rh at 2.43 Å and 4 Ca at 3.04 Å", "Rh": "4 Ni at 2.43 Å, 4 Ge at 2.83 Å and 4 Ca at 3.19 Å [distorted cuboctahedron]", "Ge1": "4 Ni at 2.43 Å, 4 Rh at 2.83 Å and 4 Ca at 3.19 Å [distorted cuboctahedron]", "Ge2": "5 Ni (1 at 2.34 and 4 at 2.36 Å) and 4 Ca at 3.09 Å"}, "shortest_distances_of_other_pairs_Å": {"Ge–Ge": 3.79}, "lowest_mixture_of_other_formulas": [{"formula": "Ca5Ni17Ge8", "space_group": "Amm2", "share_of_atoms": 0.6, "formation_energy_eV_per_atom": -0.421, "structure_is_from": "the Materials Project"}, {"formula": "CaRh2Ge2", "space_group": "I4/mmm", "share_of_atoms": 0.225, "formation_energy_eV_per_atom": -0.867, "structure_is_from": "the Materials Project"}, {"formula": "Ca2Ni3Ge2", "space_group": "Pmma", "share_of_atoms": 0.14, "formation_energy_eV_per_atom": -0.512, "structure_is_from": "the Materials Project"}, {"formula": "Ca3Rh2Ge2", "space_group": "Pbcm", "share_of_atoms": 0.035, "formation_energy_eV_per_atom": -0.805, "structure_is_from": "Alexandria"}], "energy_above_that_mixture_meV_per_atom": 89}, "structure": {"cell": {"a": 4.003, "c": 9.958}, "sites": [["Ca", "2g", 0, 0.5, 0.2501], ["Ni", "1a", 0, 0, 0], ["Ni", "1b", 0.5, 0.5, 0], ["Ni", "2g", 0, 0.5, 0.6381], ["Rh", "1c", 0.5, 0.5, 0.5], ["Ge", "1d", 0, 0, 0.5], ["Ge", "2g", 0, 0.5, 0.8735]], "relaxed_in": "r²SCAN", "before_relaxation": {"source": "a calculated one from the Alexandria database", "space_group": "P-4m2", "cell": {"a": 4.016, "c": 10.173}, "sites": [["Ca", "2g", 0, 0.5, 0.2509], ["Ni", "1a", 0, 0, 0], ["Ni", "1b", 0.5, 0.5, 0], ["Ni", "2g", 0, 0.5, 0.6412], ["Rh", "1c", 0.5, 0.5, 0.5], ["Ge", "1d", 0, 0, 0.5], ["Ge", "2g", 0, 0.5, 0.8725]]}}, "notes_on_the_results": {"notes": ["The magnetic order is undecided, since the lowest states are too close to rank with confidence. DFT often gives a metal weak moments that the real one lacks, so this one's may not be real."]}, "run_times": {"relaxation_and_ground_state": ["The learned potential PET-OMat, first guess at the structure, which DFT may not use (10 atoms): 9 s on 4 vCPUs (AMD EPYC).", "r²SCAN single point, 11 runs: from 12 s (10 atoms, 196 k-points, light settings) to 1.9 min (20 atoms, 98 k-points, spin-polarised, light settings) on 4 vCPUs (AMD EPYC), summing to 7.0 min.", "r²SCAN single point, 2 runs (spin-polarised): 20 s (10 atoms, 576 k-points) and 40 s (20 atoms, 128 k-points, light settings) on 16 vCPUs (AMD EPYC).", "r²SCAN relaxation, 3 runs (10 atoms): from 17 s (576 k-points, 5 steps) to 44 s (576 k-points, spin-polarised, 4 steps) on 16 vCPUs (AMD EPYC), summing to 95 s.", "r²SCAN single point (20 atoms, 108 k-points, spin-polarised, light settings): 2.7 min on 4 vCPUs (AMD EPYC).", "r²SCAN single point (20 atoms, 108 k-points, spin-polarised, light settings): 80 s on 16 vCPUs (AMD EPYC).", "r²SCAN single point with band energies (10 atoms, 576 k-points, bands at 148 k-points, spin-polarised): 39 s on 16 vCPUs (AMD EPYC).", "Together these used 1.9 vCPU-hours."]}}